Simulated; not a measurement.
{"formula": "MnPdGe", "space_group": "P-62m", "property": "relaxed structure and formation energy", "method": {"name": "r²SCAN", "program": "dft", "known_error": "On magnetic metals in our tests, it missed measured formation enthalpies by 0.08 eV per atom and volumes by 2% on average."}, "notes": ["A learned potential took the relaxation's first steps, and DFT finished it. No distortion of lower symmetry was looked for, except any that an order of spins or orbitals brings, so the crystal may be unstable against one.", "The hull is built from a list of measured and predicted phases of these elements, in the same method. Most of those were relaxed by a learned potential and then loosely by DFT, which in a few left the potential's cell as it was.", "In our tests the cohesive energies of 22 transition metals missed by 0.4 eV per atom on average, and a compound carries its elements' errors in proportion.", "The states at the Fermi level are averaged over about 0.1 eV.", "A label such as Ge1 counts that element's sites, in the structure's order.", "r²SCAN can give a metal moments that are too large, or that the real one lacks, and can choose the wrong order.", "r²SCAN's large moments on Mn made several metals' volumes over 5% too large in our tests."], "values": {"formation_energy_eV_per_atom": -0.403, "energy_above_hull_meV_per_atom": 0, "cohesive_energy_eV_per_atom": 4.14, "band_gap_eV": 0.0, "states_at_fermi_level_per_eV_per_atom": 0.41, "unenhanced_sommerfeld_coefficient_mJ_per_K2_per_mol_of_atoms": 0.98, "density_g_per_cm3": 8.42, "volume_Å3_per_atom": 15.39, "magnetic_order": "ferromagnetic", "kind_of_order_is_decided_in_this_method": true, "net_moment_μB_per_formula_unit": 3.65, "dimensions_of_bonding": 3, "is_polar": false, "nearest_neighbours_Å": {"Pd–Ge": 2.48, "Mn–Ge": 2.71}, "neighbours": {"Mn": "5 Ge (4 at 2.71 and 1 at 2.72 Å) and 6 Pd (2 at 2.84 and 4 at 3.00 Å)", "Pd": "4 Ge (2 at 2.48 and 2 at 2.51 Å), 6 Mn (2 at 2.84 and 4 at 3.00 Å) and 2 Pd at 2.99 Å", "Ge1": "6 Pd at 2.51 Å and 3 Mn at 2.72 Å", "Ge2": "3 Pd at 2.48 Å and 6 Mn at 2.71 Å"}, "shortest_distances_of_other_pairs_Å": {"Mn–Mn": 3.46, "Ge–Ge": 3.65}, "lowest_mixture_of_other_formulas": [{"formula": "MnPd3Ge2", "space_group": "Pnma", "share_of_atoms": 0.625, "formation_energy_eV_per_atom": -0.468, "structure_is_from": "the Materials Project"}, {"formula": "Mn5Ge3", "space_group": "P6_3/mcm", "share_of_atoms": 0.333, "formation_energy_eV_per_atom": -0.193, "structure_is_from": "the Materials Project"}, {"formula": "MnPd", "space_group": "P4/mmm", "share_of_atoms": 0.042, "formation_energy_eV_per_atom": -0.544, "structure_is_from": "the Materials Project"}], "energy_above_that_mixture_meV_per_atom": -23}, "measured": ["Measured at an unlisted temperature: a = 6.639 Å and c = 3.577 Å (Venturini et al., Materials Research Bulletin 17, 259, 1982; COD 1535991). The relaxed volume is 1.4% larger. In the measured cell, the relaxed fractional coordinates put every atom within 0.02 Å of its measured place.", "The measured net moment is 3.5 μB per formula unit, at 6 K (quoted by Thimmaiah et al., arXiv:cond-mat/0703240, 2007).", "A measured moment includes the orbital part, which a calculation without spin–orbit coupling leaves out.", "Measured: net moment 1.17 μB/atom (at 6 K).", "Measured: saturation moment per atom 1.167 μB (powder, 6 K, saturation magnetization).", "Measured: volume 15.17 Å³/atom (diffraction)."], "structure": {"cell": {"a": 6.617, "c": 3.653}, "sites": [["Mn", "3f", 0.4112, 0, 0], ["Pd", "3g", 0.7395, 0, 0.5], ["Ge", "1a", 0, 0, 0], ["Ge", "2d", "1/3", "2/3", 0.5]], "relaxed_in": "r²SCAN", "before_relaxation": {"source": "a measured one from the Crystallography Open Database", "space_group": "P-62m", "cell": {"a": 6.639, "c": 3.577}, "sites": [["Mn", "3f", 0.4085, 0, 0], ["Pd", "3g", 0.741, 0, 0.5], ["Ge", "1a", 0, 0, 0], ["Ge", "2d", "1/3", "2/3", 0.5]]}}, "notes_on_the_results": {"notes": ["The formation energy is relative to antiferromagnetic δ-Mn (lower in r²SCAN than its usual form), fcc Pd (ferromagnetic in r²SCAN, unlike the real metal; the moments lower it by about 10 meV per atom) and diamond Ge.", "Another structure of this formula, one built by analogy with a form of MnNiGe, in space group Pnma, lies 22 meV per atom above the crystal.", "The relaxed crystal is itself among the listed phases, one from the Materials Project, and the Materials Project or the COD lists a sample in its space group."]}, "run_times": {"relaxation_and_ground_state": ["r²SCAN single point, 5 runs (9 atoms, spin-polarised): from 37 s (112 k-points) to 2.1 min (896 k-points) on 4 vCPUs (Intel Xeon), summing to 6.2 min.", "r²SCAN single point, 11 runs (spin-polarised): from 17 s (18 atoms, 216 k-points, light settings) to 1.9 min (18 atoms, 198 k-points, light settings) on 16 vCPUs, summing to 8.5 min.", "r²SCAN relaxation, 3 runs (spin-polarised): from 66 s (18 atoms, 180 k-points, 5 steps) to 2.2 min (9 atoms, 396 k-points, 8 steps) on 16 vCPUs (AMD EPYC), summing to 5.3 min.", "r²SCAN single point with band energies (9 atoms, 1,024 k-points, bands at 148 k-points, spin-polarised): 36 s on 16 vCPUs (AMD EPYC).", "Together these used 4.3 vCPU-hours."]}}